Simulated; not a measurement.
{"material": "amorphous Ga₀.₈Al₀.₂O₁.₅ on monolayer MoTe₂", "family": "amorphous insulators on monolayer channels", "design": {"channel": "MoTe2", "host": "Ga", "guest": "Al", "share": 0.2, "nitrogen": 0}, "what": "one periodic stack of amorphous Ga₀.₈Al₀.₂O₁.₅ and monolayer MoTe₂, with two interfaces", "formula": "Al14Ga56Mo12H8O109Te24", "method": "A stack is periodic, with one perfect trigonal prismatic sheet of 12 formula units between the two faces of a film of the insulator. The film was melted and quenched alone by the learned potential PET-MAD, with every mass set to 25 u, and four hydrogens on each face, which extra anions balance (two H₂O in an oxide). Restraints kept it within 21 Å, the anions apart, and each hydrogen on an anion near its face. That potential, with D3's dispersion, laid the sheet on the film and set the stack's height. Then r²SCAN+rVV10 relaxed its atoms for up to about eight steps at Γ, and r²SCAN at one other k-point lined up the sheet and the film's middle by the potentials at their atoms. The insulator's edges are medians over 6 cells of the glass alone, which PET-MAD quenched and r²SCAN relaxed. They are from PBE0 with 1/ε∞ of exact exchange, in one snapshot of PET-MAD's zero-point and 300 K vibrations. The sheet is cut from the 2H crystal, as r²SCAN+rVV10 relaxes that. Its edges are the free sheet's in HSE06, each moved as spin–orbit coupling moves r²SCAN's. The code is our DFT code, but for the crystal, the spin–orbit shifts and the glass's ε∞, which are VASP's.", "check_against_measurements": {"summary": "This method failed its check, against 20 barriers for holes by photoemission on MoS₂ and WS₂ of one or more layers. A change of insulator was 1.31 eV off (root mean square), where 0.5 was allowed and predicting no change gives 1.28. The values were 1.0 eV off, and the worst, one each of TiO₂ and ZnO, 2.5 eV. Three changes of channel on silica were 0.95 eV off, against 0.57. Six conduction edges by internal photoemission were from 0.4 eV too low to 1.4 eV too high. These figures are from before hydrogen was tethered to the anions in the melt. The channel's gap, which the barrier for electrons subtracts, is unchecked, as are the density, the permittivity and the bonds.", "properties": {}}, "caveats": ["The barriers rest on the dipoles of the film's faces, which the potential and the assumed amount of hydrogen set, and the standard errors leave that out. The potential feels no long-range field, and nothing keeps a film unpolarised. So a stack's barriers are for the film's middle, between faces whose own can differ by 2 eV. An insulator that is grown on a sheet may meet it quite differently, and its screening of the sheet's gap isn't included.", "A stack has a gap if r²SCAN gives it over 0.3 eV at its one k-point. The others are averaged in, and the mean is unsound if they are the majority.", "By our own rule, a cell is partly crystallised if its cations' strongest Bragg peak is over half a perfect crystal's. Glassy ones have 0.15 to 0.4 of it, and some lie between.", "The hybrid's gaps of these glasses can miss those of real films by about 2 eV either way. Silica's is 9.9 eV against a measured 8.9 (Afanas'ev and Stesmans, 2000).", "The quick quench leaves defects in some films, such as molecules of water, or silicon with under four anions."], "this_stack": {"electron_barrier_ev": 0.291, "hole_barrier_ev": 3.348, "r2scan_gap_at_one_k_point_ev": 1.522}, "mean_of_all_stacks": {"electron_barrier_ev": -0.2, "hole_barrier_ev": 3.839, "percent_with_a_gap": 93.75}, "partly_crystallised": false, "strongest_bragg_peak_of_the_cations": 0.126, "closest_pair_across_without_hydrogen": {"atoms": "Te–Ga", "angstrom": 2.69}, "hydrogens_on_no_anion": 0, "quench_ps": 15.0, "structure_from_learned_potential": {"lattice_angstrom": [[12.271, 0.0, 0.0], [-6.135, 10.627, 0.0], [0.0, 0.0, 26.695]], "sites_fractional": [["Mo", 0.1858, 0.6806, 0.0756], ["Te", 0.8536, 0.348, 0.0086], ["Te", 0.851, 0.3457, 0.1419], ["Mo", 0.3524, 0.0139, 0.0763], ["Te", 0.0194, 0.6819, 0.0089], ["Te", 0.0201, 0.6777, 0.145], ["Mo", 0.1851, 0.1799, 0.0773], ["Te", 0.855, 0.8481, 0.0158], ["Te", 0.8529, 0.8478, 0.1452], ["Mo", 0.3542, 0.5136, 0.0755], ["Te", 0.0195, 0.1795, 0.0093], ["Te", 0.0206, 0.1831, 0.1456], ["Mo", 0.5185, 0.8455, 0.0759], ["Te", 0.1865, 0.5134, 0.0082], ["Te", 0.19, 0.5158, 0.1413], ["Mo", 0.52, 0.3474, 0.0762], ["Te", 0.1841, 0.0123, 0.0095], ["Te", 0.1886, 0.0153, 0.1451], ["Mo", 0.683, 0.678, 0.0781], ["Te", 0.3514, 0.3447, 0.0089], ["Te", 0.3535, 0.3476, 0.1438], ["Mo", 0.8539, 0.0181, 0.0782], ["Te", 0.5195, 0.6788, 0.0091], ["Te", 0.5173, 0.68, 0.1445], ["Mo", 0.6847, 0.1792, 0.0751], ["Te", 0.3526, 0.8468, 0.0084], ["Te", 0.3524, 0.8466, 0.1432], ["Mo", 0.8531, 0.5156, 0.0762], ["Te", 0.5181, 0.1798, 0.0082], ["Te", 0.5198, 0.1802, 0.1431], ["Mo", 0.0237, 0.8469, 0.0788], ["Te", 0.6859, 0.5155, 0.009], ["Te", 0.6858, 0.5125, 0.1444], ["Mo", 0.0206, 0.3468, 0.0758], ["Te", 0.6875, 0.0119, 0.0087], ["Te", 0.6827, 0.0137, 0.1428], ["Ga", 0.5352, 0.6083, 0.5329], ["Ga", 0.2693, 0.2668, 0.6212], ["O", 0.5974, 0.2946, 0.7179], ["O", 0.7107, 0.4218, 0.4196], ["O", 0.2846, 0.7338, 0.605], ["Al", 0.0219, 0.3695, 0.8368], ["O", 0.9114, 0.3485, 0.4007], ["O", 0.8231, 0.0859, 0.4561], ["Ga", 0.1429, 0.1331, 0.5151], ["O", 0.0608, 0.9246, 0.7315], ["O", 0.26, 0.6259, 0.7761], ["O", 0.5996, 0.0715, 0.7513], ["O", 0.979, 0.9625, 0.6043], ["O", 0.3787, 0.0766, 0.4816], ["O", 0.9987, 0.4635, 0.79], ["O", 0.8878, 0.2785, 0.297], ["Al", 0.6289, 0.4153, 0.5659], ["O", 0.0684, 0.4507, 0.237], ["O", 0.3827, 0.2326, 0.8634], ["O", 0.4892, 0.9467, 0.3962], ["O", 0.9018, 0.3334, 0.5024], ["O", 0.1175, 0.9748, 0.5228], ["Ga", 0.2777, 0.1367, 0.816], ["Ga", 0.4359, 0.6434, 0.7918], ["Ga", 0.7022, 0.1249, 0.3027], ["Ga", 0.4805, 0.4974, 0.6484], ["O", 0.4269, 0.5147, 0.292], ["Al", 0.6263, 0.4584, 0.4646], ["O", 0.5389, 0.0132, 0.2853], ["O", 0.8791, 0.2316, 0.8602], ["Ga", 0.5084, 0.0749, 0.4437], ["O", 0.1633, 0.4309, 0.4585], ["Ga", 0.377, 0.3598, 0.482], ["Ga", 0.5241, 0.2357, 0.6536], ["O", 0.532, 0.785, 0.7451], ["O", 0.4047, 0.6853, 0.4385], ["Ga", 0.4375, 0.7422, 0.6167], ["O", 0.6546, 0.8393, 0.4316], ["O", 0.2617, 0.8373, 0.3389], ["Ga", 0.1299, 0.6065, 0.8225], ["Ga", 0.0444, 0.8627, 0.5791], ["Ga", 0.3076, 0.9036, 0.6272], ["O", 0.5825, 0.4297, 0.332], ["O", 0.1897, 0.8406, 0.4422], ["O", 0.4818, 0.6557, 0.6606], ["O", 0.3931, 0.0719, 0.6671], ["Ga", 0.0987, 0.4237, 0.3959], ["Ga", 0.2106, 0.0787, 0.7165], ["Ga", 0.7042, 0.471, 0.7223], ["O", 0.9308, 0.9747, 0.337], ["Ga", 0.5982, 0.3098, 0.3714], ["O", 0.178, 0.1185, 0.6565], ["Ga", 0.0621, 0.3393, 0.2863], ["Ga", 0.9104, 0.6143, 0.5318], ["O", 0.5138, 0.3555, 0.5106], ["Al", 0.0107, 0.094, 0.6444], ["Ga", 0.6329, 0.7437, 0.6962], ["O", 0.0912, 0.2424, 0.6157], ["O", 0.8768, 0.7223, 0.5697], ["O", 0.868, 0.2403, 0.7373], ["O", 0.3794, 0.7254, 0.3207], ["O", 0.6303, 0.6084, 0.4766], ["O", 0.1137, 0.4996, 0.8734], ["Ga", 0.8808, 0.1679, 0.396], ["Al", 0.8395, 0.0653, 0.8502], ["O", 0.489, 0.7238, 0.5501], ["O", 0.1074, 0.7657, 0.5385], ["O", 0.4517, 0.7581, 0.8444], ["O", 0.3833, 0.4863, 0.7689], ["O", 0.1396, 0.6085, 0.3965], ["Ga", 0.6059, 0.7887, 0.8668], ["O", 0.9748, 0.55, 0.5793], ["Al", 0.7981, 0.9323, 0.4668], ["O", 0.1074, 0.3399, 0.7133], ["O", 0.2489, 0.2122, 0.4587], ["O", 0.7278, 0.7729, 0.6342], ["O", 0.1037, 0.6465, 0.2855], ["O", 0.034, 0.1883, 0.5155], ["O", 0.8984, 0.0298, 0.9016], ["Ga", 0.7778, 0.9442, 0.3135], ["Ga", 0.8363, 0.4078, 0.4567], ["O", 0.2291, 0.2029, 0.7643], ["Al", 0.1221, 0.6742, 0.4525], ["O", 0.4988, 0.5955, 0.3721], ["Ga", 0.9863, 0.4138, 0.7248], ["O", 0.1604, 0.7727, 0.7394], ["O", 0.7546, 0.0589, 0.3552], ["Ga", 0.2998, 0.7503, 0.731], ["O", 0.7579, 0.69, 0.3773], ["Ga", 0.7052, 0.0763, 0.6223], ["Ga", 0.7372, 0.5759, 0.3262], ["Al", 0.2986, 0.5763, 0.4788], ["O", 0.14, 0.4643, 0.568], ["Ga", 0.4093, 0.1571, 0.5455], ["O", 0.0496, 0.4849, 0.6628], ["O", 0.745, 0.477, 0.5147], ["O", 0.5509, 0.2512, 0.584], ["O", 0.6375, 0.7948, 0.3055], ["O", 0.0834, 0.29, 0.804], ["Al", 0.9791, 0.1898, 0.7502], ["O", 0.3883, 0.889, 0.7783], ["Ga", 0.5592, 0.9196, 0.7879], ["O", 0.9003, 0.822, 0.815], ["Al", 0.5089, 0.8421, 0.4361], ["O", 0.4793, 0.3999, 0.4215], ["O", 0.0477, 0.2395, 0.3818], ["O", 0.1809, 0.0485, 0.3728], ["Ga", 0.1805, 0.8968, 0.3778], ["O", 0.8336, 0.423, 0.7043], ["O", 0.9686, 0.8139, 0.9113], ["Ga", 0.7691, 0.645, 0.6296], ["Ga", 0.904, 0.5093, 0.6426], ["O", 0.7395, 0.4768, 0.618], ["Ga", 0.2326, 0.9206, 0.5064], ["Ga", 0.5926, 0.9094, 0.542], ["O", 0.77, 0.799, 0.7372], ["O", 0.3851, 0.8645, 0.6817], ["Ga", 0.8552, 0.3773, 0.3377], ["Ga", 0.7688, 0.1705, 0.4982], ["O", 0.3182, 0.0499, 0.7614], ["O", 0.3381, 0.9853, 0.5666], ["O", 0.3733, 0.4955, 0.5075], ["O", 0.6021, 0.6742, 0.8202], ["Ga", 0.9221, 0.9373, 0.7559], ["Ga", 0.1386, 0.4037, 0.636], ["O", 0.2121, 0.6494, 0.499], ["O", 0.2923, 0.2181, 0.5564], ["O", 0.1573, 0.4757, 0.3313], ["O", 0.6868, 0.2579, 0.3331], ["O", 0.8386, 0.6718, 0.2746], ["Ga", 0.6264, 0.6812, 0.416], ["O", 0.9071, 0.6586, 0.6722], ["O", 0.1049, 0.22, 0.2799], ["O", 0.5215, 0.9372, 0.4872], ["Ga", 0.2388, 0.8861, 0.8015], ["O", 0.3022, 0.2875, 0.3541], ["O", 0.8648, 0.5271, 0.3378], ["Ga", 0.8124, 0.9078, 0.5926], ["Ga", 0.8603, 0.8713, 0.9128], ["Al", 0.0244, 0.8268, 0.8512], ["O", 0.9751, 0.0755, 0.7089], ["O", 0.6956, 0.0895, 0.5539], ["Ga", 0.4338, 0.9044, 0.3302], ["Ga", 0.3219, 0.1863, 0.4021], ["O", 0.1061, 0.741, 0.8363], ["O", 0.1381, 0.8576, 0.6362], ["O", 0.9035, 0.0576, 0.7937], ["Ga", 0.061, 0.3467, 0.5171], ["Ga", 0.7165, 0.2314, 0.7196], ["Ga", 0.9108, 0.8473, 0.3807], ["Al", 0.4438, 0.4358, 0.3543], ["Ga", 0.1481, 0.628, 0.5645], ["O", 0.6906, 0.7783, 0.9187], ["O", 0.1659, 0.9715, 0.8363], ["O", 0.7685, 0.0379, 0.2581], ["Ga", 0.228, 0.3603, 0.7622], ["O", 0.9594, 0.5817, 0.4682], ["O", 0.7538, 0.55, 0.7808], ["Ga", 0.1187, 0.1607, 0.3408], ["O", 0.3075, 0.4339, 0.6339], ["Ga", 0.0532, 0.7909, 0.6961], ["O", 0.7424, 0.8939, 0.5299], ["Al", 0.489, 0.6727, 0.3172], ["Ga", 0.4399, 0.0187, 0.7245], ["O", 0.4339, 0.3254, 0.6509], ["O", 0.6751, 0.9607, 0.8407], ["O", 0.5772, 0.5332, 0.5835], ["O", 0.67, 0.2053, 0.4573], ["Ga", 0.9757, 0.6778, 0.3037], ["Al", 0.2126, 0.656, 0.336], ["O", 0.9065, 0.897, 0.4436], ["O", 0.4596, 0.1645, 0.3919], ["Ga", 0.7438, 0.6871, 0.7919], ["O", 0.569, 0.9088, 0.612], ["O", 0.8372, 0.049, 0.6287], ["O", 0.6672, 0.1791, 0.655], ["O", 0.3479, 0.9042, 0.8704], ["O", 0.636, 0.566, 0.687], ["O", 0.0178, 0.7911, 0.3568], ["H", 0.9882, 0.4067, 0.2201], ["H", 0.6935, 0.9768, 0.2407], ["H", 0.3738, 0.4706, 0.2642], ["H", 0.0795, 0.5694, 0.2637], ["H", 0.8397, 0.2446, 0.8891], ["H", 0.2951, 0.8732, 0.8998], ["H", 0.3825, 0.8469, 0.8649], ["H", 0.3873, 0.1792, 0.8888]]}, "structure_after_r2scan": {"lattice_angstrom": [[12.271, 0.0, 0.0], [-6.135, 10.627, 0.0], [0.0, 0.0, 26.695]], "sites_fractional": [["Mo", 0.186, 0.7079, 0.0758], ["Te", 0.8703, 0.3932, 0.0132], ["Te", 0.8678, 0.3907, 0.1348], ["Mo", 0.3682, 0.0737, 0.0752], ["Te", 0.0373, 0.7239, 0.0051], ["Te", 0.0357, 0.7228, 0.1468], ["Mo", 0.1841, 0.2061, 0.0757], ["Te", 0.8702, 0.8907, 0.0201], ["Te", 0.8684, 0.8917, 0.1381], ["Mo", 0.3693, 0.5731, 0.0755], ["Te", 0.0363, 0.2252, 0.0043], ["Te", 0.035, 0.2247, 0.146], ["Mo", 0.552, 0.8907, 0.0746], ["Te", 0.2034, 0.5581, 0.0047], ["Te", 0.2053, 0.5591, 0.145], ["Mo", 0.5516, 0.3914, 0.0751], ["Te", 0.2006, 0.0561, 0.0049], ["Te", 0.2033, 0.0579, 0.1465], ["Mo", 0.6837, 0.7062, 0.076], ["Te", 0.3671, 0.3892, 0.014], ["Te", 0.3683, 0.39, 0.1367], ["Mo", 0.8692, 0.0766, 0.0753], ["Te", 0.533, 0.7215, 0.0049], ["Te", 0.5348, 0.7249, 0.1461], ["Mo", 0.6853, 0.2087, 0.0738], ["Te", 0.3676, 0.8901, 0.0144], ["Te", 0.3696, 0.8913, 0.1366], ["Mo", 0.8688, 0.5757, 0.0754], ["Te", 0.534, 0.2249, 0.0043], ["Te", 0.536, 0.2246, 0.145], ["Mo", 0.0541, 0.8902, 0.0766], ["Te", 0.7021, 0.5588, 0.0046], ["Te", 0.7011, 0.5568, 0.1463], ["Mo", 0.0528, 0.3912, 0.0751], ["Te", 0.7026, 0.0574, 0.0037], ["Te", 0.7007, 0.0598, 0.1441], ["Ga", 0.5266, 0.5927, 0.5332], ["Ga", 0.2625, 0.2636, 0.6187], ["O", 0.5971, 0.2931, 0.7198], ["O", 0.7046, 0.4074, 0.4206], ["O", 0.2768, 0.716, 0.6072], ["Al", 0.0349, 0.3731, 0.8353], ["O", 0.9043, 0.3343, 0.4012], ["O", 0.8131, 0.0724, 0.457], ["Ga", 0.1348, 0.1187, 0.5141], ["O", 0.0784, 0.9269, 0.7293], ["O", 0.271, 0.6261, 0.7748], ["O", 0.5977, 0.0704, 0.7547], ["O", 0.9722, 0.9551, 0.6016], ["O", 0.3742, 0.0631, 0.4844], ["O", 0.0049, 0.4634, 0.7887], ["O", 0.8792, 0.2626, 0.2974], ["Al", 0.6222, 0.4034, 0.5672], ["O", 0.0594, 0.4373, 0.2371], ["O", 0.3575, 0.2618, 0.8602], ["O", 0.4786, 0.9301, 0.3966], ["O", 0.8933, 0.3195, 0.5031], ["O", 0.1147, 0.9633, 0.5232], ["Ga", 0.2697, 0.1397, 0.8165], ["Ga", 0.4419, 0.644, 0.7873], ["Ga", 0.6967, 0.1096, 0.3026], ["Ga", 0.474, 0.4916, 0.6512], ["O", 0.4223, 0.5003, 0.2918], ["Al", 0.6193, 0.4439, 0.4651], ["O", 0.533, 0.9989, 0.2864], ["O", 0.8926, 0.2324, 0.8576], ["Ga", 0.4997, 0.0588, 0.4443], ["O", 0.1541, 0.4173, 0.4592], ["Ga", 0.3694, 0.3414, 0.4841], ["Ga", 0.5125, 0.2333, 0.6586], ["O", 0.5423, 0.7892, 0.7424], ["O", 0.3995, 0.6685, 0.4397], ["Ga", 0.4317, 0.7245, 0.6163], ["O", 0.6461, 0.8255, 0.4318], ["O", 0.2537, 0.8229, 0.339], ["Ga", 0.137, 0.6113, 0.8184], ["Ga", 0.0372, 0.8524, 0.5789], ["Ga", 0.2916, 0.8764, 0.6263], ["O", 0.5756, 0.4138, 0.3332], ["O", 0.185, 0.8286, 0.4429], ["O", 0.4808, 0.6484, 0.6623], ["O", 0.3733, 0.0817, 0.6809], ["Ga", 0.0917, 0.4075, 0.3959], ["Ga", 0.2268, 0.0801, 0.7103], ["Ga", 0.7048, 0.4686, 0.7232], ["O", 0.9247, 0.96, 0.3388], ["Ga", 0.5911, 0.2937, 0.3728], ["O", 0.1722, 0.1143, 0.6525], ["Ga", 0.0534, 0.3243, 0.2849], ["Ga", 0.9022, 0.6016, 0.5314], ["O", 0.5092, 0.3407, 0.5118], ["Al", 0.0082, 0.0877, 0.642], ["Ga", 0.6377, 0.7428, 0.6961], ["O", 0.0827, 0.236, 0.6124], ["O", 0.8712, 0.7122, 0.5684], ["O", 0.8698, 0.2369, 0.7361], ["O", 0.3713, 0.7092, 0.3214], ["O", 0.621, 0.593, 0.477], ["O", 0.1254, 0.507, 0.8702], ["Ga", 0.8731, 0.1542, 0.3969], ["Al", 0.8536, 0.0655, 0.849], ["O", 0.4801, 0.7085, 0.5501], ["O", 0.1066, 0.7558, 0.5398], ["O", 0.466, 0.7645, 0.8412], ["O", 0.3913, 0.489, 0.7605], ["O", 0.1337, 0.5944, 0.3967], ["Ga", 0.6204, 0.7904, 0.8638], ["O", 0.9679, 0.5394, 0.5787], ["Al", 0.7891, 0.9193, 0.4669], ["O", 0.1107, 0.3365, 0.7101], ["O", 0.241, 0.1969, 0.4582], ["O", 0.7221, 0.7647, 0.6327], ["O", 0.0952, 0.6314, 0.2863], ["O", 0.0256, 0.1735, 0.514], ["O", 0.9104, 0.029, 0.9005], ["Ga", 0.7715, 0.929, 0.3148], ["Ga", 0.8325, 0.3961, 0.4565], ["O", 0.2335, 0.1987, 0.7582], ["Al", 0.118, 0.6622, 0.4522], ["O", 0.4879, 0.5774, 0.3728], ["Ga", 0.9847, 0.4123, 0.7241], ["O", 0.1283, 0.7156, 0.7314], ["O", 0.7484, 0.0446, 0.3559], ["Ga", 0.2885, 0.7489, 0.7315], ["O", 0.749, 0.6736, 0.3799], ["Ga", 0.6916, 0.0626, 0.6234], ["Ga", 0.7298, 0.5612, 0.328], ["Al", 0.2908, 0.5603, 0.4797], ["O", 0.1335, 0.4539, 0.5665], ["Ga", 0.403, 0.1448, 0.5479], ["O", 0.0402, 0.4724, 0.6604], ["O", 0.7381, 0.4648, 0.5154], ["O", 0.5385, 0.2416, 0.5889], ["O", 0.631, 0.7791, 0.3094], ["O", 0.0945, 0.2937, 0.8007], ["Al", 0.9849, 0.1887, 0.7478], ["O", 0.3852, 0.8807, 0.7799], ["Ga", 0.5636, 0.9167, 0.7881], ["O", 0.9164, 0.8225, 0.8099], ["Al", 0.4994, 0.8263, 0.4364], ["O", 0.4717, 0.3825, 0.4225], ["O", 0.0403, 0.224, 0.3837], ["O", 0.173, 0.0337, 0.3731], ["Ga", 0.1737, 0.883, 0.3782], ["O", 0.83, 0.4162, 0.7042], ["O", 0.964, 0.803, 0.9094], ["Ga", 0.7617, 0.6351, 0.629], ["Ga", 0.8998, 0.5033, 0.6425], ["O", 0.7347, 0.4672, 0.6179], ["Ga", 0.2293, 0.9083, 0.5075], ["Ga", 0.5821, 0.8966, 0.5425], ["O", 0.7811, 0.7984, 0.7342], ["O", 0.3749, 0.8722, 0.6839], ["Ga", 0.847, 0.3618, 0.3377], ["Ga", 0.7591, 0.1569, 0.4991], ["O", 0.3327, 0.0525, 0.7768], ["O", 0.3348, 0.9753, 0.5704], ["O", 0.365, 0.4786, 0.508], ["O", 0.61, 0.6748, 0.8163], ["Ga", 0.9355, 0.9381, 0.7537], ["Ga", 0.1321, 0.3955, 0.6357], ["O", 0.2087, 0.639, 0.4988], ["O", 0.2875, 0.2107, 0.5545], ["O", 0.1477, 0.4597, 0.3312], ["O", 0.6792, 0.2416, 0.3345], ["O", 0.8316, 0.6608, 0.2775], ["Ga", 0.6148, 0.6659, 0.4166], ["O", 0.8993, 0.6519, 0.6706], ["O", 0.0922, 0.202, 0.2811], ["O", 0.5087, 0.9203, 0.4876], ["Ga", 0.2757, 0.9114, 0.8218], ["O", 0.294, 0.2729, 0.3538], ["O", 0.8571, 0.5117, 0.3386], ["Ga", 0.8054, 0.9007, 0.5919], ["Ga", 0.8674, 0.8727, 0.9196], ["Al", 0.0335, 0.8312, 0.8514], ["O", 0.9721, 0.0701, 0.706], ["O", 0.681, 0.0774, 0.5547], ["Ga", 0.4256, 0.8886, 0.33], ["Ga", 0.3143, 0.1731, 0.4015], ["O", 0.1276, 0.7553, 0.8345], ["O", 0.1296, 0.8477, 0.6355], ["O", 0.922, 0.0599, 0.793], ["Ga", 0.0526, 0.3318, 0.5177], ["Ga", 0.7149, 0.2253, 0.7201], ["Ga", 0.9022, 0.8309, 0.3823], ["Al", 0.4361, 0.4196, 0.3539], ["Ga", 0.1407, 0.6153, 0.5638], ["O", 0.6967, 0.7771, 0.9175], ["O", 0.1763, 0.9815, 0.8478], ["O", 0.764, 0.0215, 0.2594], ["Ga", 0.2358, 0.3588, 0.758], ["O", 0.9551, 0.5693, 0.4687], ["O", 0.7589, 0.5487, 0.7809], ["Ga", 0.1071, 0.1429, 0.3415], ["O", 0.3031, 0.4321, 0.6301], ["Ga", 0.0482, 0.7799, 0.6966], ["O", 0.7317, 0.8826, 0.5297], ["Al", 0.4812, 0.6564, 0.3177], ["Ga", 0.4357, 0.0195, 0.7311], ["O", 0.4229, 0.3211, 0.6536], ["O", 0.6897, 0.961, 0.8374], ["O", 0.5712, 0.5217, 0.5844], ["O", 0.6604, 0.1895, 0.4575], ["Ga", 0.9683, 0.663, 0.3049], ["Al", 0.2046, 0.6402, 0.336], ["O", 0.8992, 0.8852, 0.4446], ["O", 0.4508, 0.1485, 0.393], ["Ga", 0.7558, 0.6904, 0.7902], ["O", 0.5565, 0.8937, 0.6124], ["O", 0.828, 0.0407, 0.6275], ["O", 0.6493, 0.1601, 0.6579], ["O", 0.3801, 0.9045, 0.8767], ["O", 0.6345, 0.5604, 0.6871], ["O", 0.0099, 0.7747, 0.3591], ["H", 0.9814, 0.3976, 0.2183], ["H", 0.695, 0.9636, 0.2383], ["H", 0.3831, 0.4602, 0.2608], ["H", 0.0711, 0.5549, 0.2638], ["H", 0.8418, 0.2449, 0.882], ["H", 0.3513, 0.8909, 0.9112], ["H", 0.4085, 0.8417, 0.8669], ["H", 0.3515, 0.2275, 0.8932]]}, "definitions": "The barrier for holes is the channel's valence edge less the insulator's, and that for electrons is the insulator's conduction edge less the channel's. By our own rule, the glass's valence edge passes over one filled level for every 20 anions, which in oxides usually puts it 0.2 to 0.7 eV under the highest, and with nitrogen can put it further. Its conduction edge passes over up to as many empty levels that are spread over fewer than ten atoms.", "run_times": ["r²SCAN and HSE06 on the channel in our DFT code, 2 runs (3 to 12 atoms): 17 to 235 s each on 16 vCPUs (AMD EPYC, Intel Xeon).", "melt, quench and vibrations of the glass with PET-MAD, 6 runs (125 atoms): 2,249 to 2,821 s each on 4 vCPUs (AMD EPYC).", "r²SCAN relaxation of the glass in our DFT code, 6 runs (125 atoms): 115 to 425 s each on 16 vCPUs (AMD EPYC, Intel Xeon).", "levels of the glass in our DFT code, once with HSE06 and twice with dielectric-dependent PBE0, 6 runs (125 atoms): 427 to 849 s each on 16 vCPUs (AMD EPYC, Intel Xeon).", "melt and quench of the film with PET-MAD, 16 runs (187 atoms): 1,332 to 4,235 s each on 4 vCPUs (AMD EPYC, Intel Xeon).", "relaxation of the sheet on the film with PET-MAD and D3, 16 runs (223 atoms): 534 to 2,017 s each on 4 vCPUs (AMD EPYC).", "r²SCAN+rVV10 relaxation of the stack in our DFT code, 16 runs (223 atoms): 117 to 391 s each on 16 vCPUs (AMD EPYC, Intel Xeon)."]}